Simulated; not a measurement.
{"formula": "Na3NpO4", "space_group": "Fmmm", "property": "dielectric response", "method": {"name": "r²SCAN finite displacements for the vibrations and the Born charges, by forces and Berry phases, and HSE06 perturbation theory for the electronic permittivity, at 0 K, in its magnetic order and averaged over that order's domains", "program": "dft", "known_error": "In our tests of this method on magnetic insulators in which HSE06 gave a value, most of them with a U, the electronic permittivity was typically 5% from the measured one (12 crystals, whose mean errors reached 10%), and the static one typically 7% (15, many measured at room temperature, whose mean errors reached 21%)."}, "notes": ["Perturbation theory here doesn't take r²SCAN with spin, so the electronic permittivity is HSE06's, on the same structure.", "The indices and the reflectance, at normal incidence, hold well below the gap and above the vibrations, and the polarisability is by Clausius and Mossotti's relation. A single permittivity is a mean over directions, and the single index and the reflectance follow from the mean electronic permittivity. The principal indices are listed lowest first, and the birefringence is their spread.", "Tensors have x along a and y in the plane of a and b, and a Born tensor is that of the atom at its site's listed position, with a row for each direction of the field. An element's sites are numbered in the structure's order.", "The listed frequencies are harmonic, at Γ and transverse, with each degenerate set given once. Stability away from Γ wasn't calculated.", "The values leave out spin–orbit coupling.", "The remaining notes are on the crystal's structure and ground state.", "A partly filled 5f shell has several states in r²SCAN, and a calculation can end in one that is up to 0.1 eV per atom above the lowest, with another gap and another ranking of the magnetic orders.", "The ground state's moments on neptunium are the spins alone, without the orbital moments that spin–orbit coupling brings. The real moments on neptunium, and their order, may be quite different, or they may vanish.", "r²SCAN puts the filled 5f levels of neptunium too high and the empty ones too low, so the real gap may be much wider than r²SCAN's, as it was by 1.5 to 2 eV in our tests of three dioxides.", "With spin–orbit coupling a gap in r²SCAN is usually too narrow, so it needn't be nearer the real one than the gap without.", "r²SCAN can choose the wrong magnetic order, or give one to a crystal that really has none."], "caution": "Some of these results are doubtful; see the notes after them.", "values": {"static_permittivity": null, "electronic_permittivity": 3.28, "ionic_permittivity": null, "refractive_index": 1.81, "principal_refractive_indices": [1.754, 1.812, 1.87], "birefringence": 0.116, "reflectance_below_the_gap": 0.083, "electronic_polarisability_Å3_per_formula_unit": 10.9, "static_permittivity_tensor": null, "electronic_permittivity_tensor": [[3.08, 0, 0], [0, 3.28, 0], [0, 0, 3.5]], "born_charges_e": [{"site": "Na1", "mean": 0.99, "tensor": [[0.99, -0.27, 0], [-0.52, 1.07, 0], [0, 0, 0.9]]}, {"site": "Na2", "mean": 1.03, "tensor": [[0.97, 0, 0], [0, 1.08, 0], [0, 0, 1.05]]}, {"site": "Na3", "mean": 1.16, "tensor": [[1.23, 0, 0], [0, 1.23, 0], [0, 0, 1.02]]}, {"site": "Np", "mean": 4.66, "tensor": [[3.85, 0, 0], [0, 4.88, 0], [0, 0, 5.25]]}, {"site": "O1", "mean": -2.53, "tensor": [[-3.13, 0, 1.94], [0, -1.05, 0], [2.25, 0, -3.4]]}, {"site": "O2", "mean": -1.96, "tensor": [[-2.01, 0, 0], [0, -1.03, 0], [0, 0, -2.84]]}, {"site": "O3", "mean": -1.68, "tensor": [[-0.95, 0, 0], [0, -3.09, 0.05], [0, 0.26, -0.99]]}], "infrared_active_frequencies_cm-1": [39, 157, 176, 189, 192, 207, 212, 226, 238, 239, 261, 263, 274, 274, 316, 317, 326, 340, 345, 354, 359, 470, 587, 620], "permittivity_that_each_adds": null, "other_optical_frequencies_cm-1": [50, 116, 123, 163, 204, 214, 220, 232, 239, 262, 267, 272, 289, 296, 319, 363, 374, 380, 412, 587, 617], "highest_polar_longitudinal_frequency_cm-1": 733}, "structure": {"cell": {"a": 6.652, "b": 9.512, "c": 13.35}, "sites": [["Na", "8e", 0.25, 0.25, 0], ["Na", "8f", 0.25, 0.25, 0.25], ["Na", "8i", 0, 0, 0.1172], ["Np", "8i", 0, 0, 0.3688], ["O", "8d", 0.25, 0, 0.25], ["O", "8g", 0.2781, 0, 0], ["O", "16m", 0, 0.2071, 0.3724]], "relaxed_in": "r²SCAN", "starting_structure": "a measured one from the Crystallography Open Database"}, "ground_state": {"method": "r²SCAN", "program": "dft", "energy_above_hull_meV_per_atom": 0, "magnetic_order": "antiferromagnetic"}, "notes_on_the_results": {"notes": ["The static permittivity is too unsure to count as a result. A polar vibration, at 39 cm⁻¹, is too near zero to tell whether the crystal would distort, since for such a vibration a real frequency under 53 cm⁻¹ can't be told from an imaginary one. As calculated, the static permittivity would be 9.71 along a, 34.6 along b and 12.9 along c, with a mean of 19.1. The polar vibrations' mean frequency, weighted by what each adds and taken over inverse squares, is only roughly 51 cm⁻¹.", "The lowest optical vibration's kinetic energy is 88% Na, and the highest one's 100% O.", "Where the gap without exact exchange is narrow or closed, as it is here, HSE06's electronic permittivity can be far off.", "Whether it has a gap depends on its magnetic state, since it is a metal in at least one other that was tried.", "The structure's symmetry forbids piezoelectricity.", "A comparison in PBEsol, with a U of 4 eV on Np, on the crystal relaxed again, gave no result. The electrons, or their response, did not reach self-consistency. That relaxation, and any run in PBEsol with phonons or Berry phases, count in this record's times, but not in its values.", "The remaining notes are on the crystal's structure and ground state.", "In its magnetic order, a distortion strains the crystal by up to 0.4%, which is averaged out in the structure that is given.", "The ground state's band edges weren't searched for again with spin–orbit coupling, so its gap with that may be too wide."]}, "run_times": {"this_property": ["r²SCAN finite-difference Γ-point phonons with their ground state (32 atoms, 64 k-points, spin-polarised): 5.5 h on 16 vCPUs (AMD EPYC).", "r²SCAN single point with Berry-phase polarisation, 49 runs (32 atoms, 140 k-points, spin-polarised): 8.7 to 18 min each on 16 vCPUs (AMD EPYC), summing to 12 h.", "HSE06 single point (32 atoms, 24 k-points, spin-polarised): 70 min on 16 vCPUs (AMD EPYC).", "HSE06 DFPT permittivity and Born charges with their ground state (32 atoms, 24 k-points, spin-polarised): 70 min on 32 vCPUs (AMD EPYC).", "r²SCAN finite-difference Γ-point phonons with their ground state, unfinished (32 atoms, 216 k-points, spin-polarised): 20 h on 16 vCPUs (AMD EPYC).", "PBEsol+U single point, 3 runs (32 atoms, spin-polarised): from 23 s (24 k-points) to 84 s (105 k-points) on 16 vCPUs (AMD EPYC), summing to 2.4 min.", "PBEsol+U search for the lowest filling of the orbitals (32 atoms, 8 k-points, spin-polarised, light settings): 3.2 min on 4 vCPUs (AMD EPYC).", "PBEsol+U relaxation (32 atoms, 24 k-points, spin-polarised, 7 steps): 2.4 min on 16 vCPUs (AMD EPYC).", "PBEsol+U single point with band energies, 2 runs (32 atoms, 105 k-points, spin-polarised): 95 s (bands at 118 k-points) and 97 s (bands at 83 k-points) on 16 vCPUs (AMD EPYC).", "PBEsol+U DFPT Γ-point phonons, permittivity and Born charges with their ground state, with its SCF unconverged, 2 runs (32 atoms, 40 k-points, spin-polarised): 67 to 70 min each on 16 vCPUs (AMD EPYC).", "Together these used 695 vCPU-hours."]}}